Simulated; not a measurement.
{"title": "Diffusion of Be through WC, by C vacancies", "series": ["Be in conducting carbides, on a non-metal's site", "Guests in WC, on the C site"], "method": "Plane-wave PAW DFT in our DFT code, in a neutral periodic cell of the ideal crystal, of fixed size, at 0 K, with no zero-point energy or spin–orbit coupling. The learned potential PET-OMat-S 1.0 proposed starting structures, and gives none of the values. r²SCAN relaxed them with quicker settings: a 2×2×2 k-mesh, a smearing of 0.2 eV, coarser grids, larger cores for a host's late metals, and plane waves that fade out around 390 eV. r²SCAN's energies are single points at those structures, on a 6×6×6 mesh (interpolated from a coarser one) with that cutoff at 390 eV and a search for lower electronic and magnetic states, and are extrapolated from a smearing of 0.1 eV to none. PBEsol, RPBE and optB86b-vdW gave single points on the coarse mesh, with spin only where r²SCAN has moments and with those structures stretched to each one's own lattice, and take r²SCAN's correction for the mesh.", "search": "The potential found 18 forms and tried 109 paths between them. r²SCAN then made 22 relaxations, screened the saddles that could matter by single points, and made 20 climbing-image elastic bands, from bent starts. No saddle's vibrations were calculated. The search allows one vacancy, within 5.2 Å of the guest, and at most one host atom on a wrong site, so it leaves out clusters of vacancies. This is diffusion through the perfect lattice, while in a real film grain boundaries are often much faster.", "definitions": "The migration barrier is the highest saddle of the lowest path found on which the guest can travel without end, over the defect's lowest form. The pair has to travel as a whole, so the vacancy must also get round the guest, or leave it and come back. A binding energy is positive where the two attract. The activation energies are the highest saddle over the lone guest on its site, with and without the cost of making the vacancy, and hold at low temperature while few guests are paired. But where a vacancy costs less than the binding energy, most guests on these sites are paired in equilibrium, so the one with equilibrium vacancies counts from the pair, and equals the migration barrier. Clusters aren't allowed for. A guest that prefers another sort of site has to pay that difference too. A removed host atom goes to a reservoir at either of two limits. Each is where the host meets that pure element (body-centred cubic W; diamond) or, if that comes first, where the other element's vacancies cost nothing. Each method has its own limits, which are named as in r²SCAN. These are outer bounds, which ignore antisites, the host's other compounds and any that the guest would form. A relaxation volume is by how much the defect would swell the crystal at a fixed shape (which the bulk modulus also assumes), and directions are on the conventional cell's three axes.", "known_errors": "Against measurements, the main method's activation energies with equilibrium vacancies, taken at a pure element's chemical potential or midway between the two and not at these records' narrower limits, were 51% off on average (2.25 eV, and at worst 101% too high, for Mo in MoSi₂) for 10 cases in TiC, ZrC, NbC, NiAl, MoSi₂, TiSi₂, CoSi₂ and TiN, and 9 were too high. That misses our mark for the values. The other functionals erred alike. The cell's size and the search's limits explain a part. The rest, which wasn't tested, is probably that real samples are off stoichiometry, and diffuse by clusters of defects or along boundaries. So diffusion in a real film may be many decades faster. The barrier wasn't checked apart from the other terms. In tests, a final mesh 1.6 times as dense moved 9 barriers by 0.01 eV on average (0.4% of their size, and 0.03 eV at most), and 21 vacancies' formation energies by 0.03 eV on average (1.4% of their size, and 0.13 eV at most). Cells of twice the size moved 14 barriers by 0.09 eV on average (3.0% of their size, and 0.39 eV at most), and 12 vacancies' formation energies by 0.07 eV on average (2.3% of their size, and 0.29 eV at most). VASP in our DFT code's place moved 7 barriers by 0.01 eV on average (0.3% of their size, and 0.02 eV at most), and 4 vacancies' formation energies by 0.01 eV on average (0.3% of their size, and 0.02 eV at most). The search can miss a lower path or form. Of 53 routes that a test searched again, twice as hard and with other potentials, 4 ended with a saddle or a resting form over 0.1 eV lower, and 2 with one that much higher, by up to 23% of the barrier. Binding energies are less sure in proportion. The denser mesh moved 7 of them by 0.03 eV on average (9% of their size, and 0.06 eV at most), and the larger cells moved 10 by 0.04 eV (10%, and 0.14 eV at most).", "host": {"name": "WC", "structure": "WC type", "space_group": "P-6m2 (187)", "r²SCAN lattice constants, Å": [2.913, 2.913, 2.836], "r²SCAN bulk modulus, GPa": 404, "supercell": "128 sites, at least 11.34 Å from their images", "formation energy, eV per atom": {"r²SCAN": -0.23, "PBEsol": -0.25, "RPBE": -0.2, "optB86b-vdW": -0.25}, "r²SCAN mean Bader charges, e": {"W": 1.49, "C": -1.49}, "r²SCAN chemical potentials, in eV from the pure elements'": {"W-rich": {"W": 0.0, "C": -0.46}, "C-rich": {"W": -0.46, "C": 0.0}}}, "values": {"migration barrier, eV": {"r²SCAN": 3.25, "PBEsol": 2.99, "RPBE": 2.92, "optB86b-vdW": 3.03}, "vacancy's formation energy, eV": {"against pure C": {"r²SCAN": 2.64, "PBEsol": 2.65, "RPBE": 2.4, "optB86b-vdW": 2.65}, "W-rich": {"r²SCAN": 2.17, "PBEsol": 2.16, "RPBE": 2.0, "optB86b-vdW": 2.16}, "C-rich": {"r²SCAN": 2.64, "PBEsol": 2.65, "RPBE": 2.4, "optB86b-vdW": 2.65}}, "activation energy with equilibrium vacancies, eV": {"W-rich": {"r²SCAN": 5.07, "PBEsol": 4.79, "RPBE": 4.58, "optB86b-vdW": 4.82}, "C-rich": {"r²SCAN": 5.53, "PBEsol": 5.28, "RPBE": 4.99, "optB86b-vdW": 5.31}}, "binding energy of the lowest pair, eV": {"r²SCAN": 0.36, "PBEsol": 0.36, "RPBE": 0.34, "optB86b-vdW": 0.37}, "activation energy at a fixed concentration of vacancies, eV": {"r²SCAN": 2.9, "PBEsol": 2.63, "RPBE": 2.59, "optB86b-vdW": 2.66}, "r²SCAN binding energy of a pair 5.05 Å apart, partly with the quicker settings, eV": 0.08, "the path's highest hop that moves the guest": {"in which": "the guest moves 1.6 Å", "its top over the lowest pair, eV": {"r²SCAN": 0.79, "PBEsol": 0.83, "RPBE": 0.79, "optB86b-vdW": 0.84}}, "directions": "That barrier is for travel within the (0 0 1) plane or any equivalent. A vacancy that goes further than 5.2 Å from the guest wasn't tried, and might open more directions at that barrier.", "migration barrier in all three dimensions (an upper bound), eV": {"r²SCAN": 4.89, "PBEsol": 5.02, "RPBE": 4.65, "optB86b-vdW": 4.91}, "agreement": "r²SCAN, PBEsol, RPBE and optB86b-vdW put the migration barrier from 2.92 to 3.25 eV, a spread of 10% of r²SCAN's value."}, "rates": {"about": "Each is log₁₀ of a rate in s⁻¹, as ν exp(−E/kT) with that functional's energy. ν is 13 THz, the frequency in a sine-shaped well of the limiting hop's r²SCAN height, length and mass. That leaves out the entropy and the number of equivalent hops, which can add two or more decades, and an error of 0.1 eV is 0.75 decades at 400 °C.", "one pair's passages over the highest saddle": {"100 °C": {"r²SCAN": -30.9, "PBEsol": -27.3, "RPBE": -26.4, "optB86b-vdW": -27.8}, "400 °C": {"r²SCAN": -11.3, "PBEsol": -9.3, "RPBE": -8.8, "optB86b-vdW": -9.5}, "800 °C": {"r²SCAN": -2.2, "PBEsol": -0.9, "RPBE": -0.6, "optB86b-vdW": -1.1}}}, "the lowest form, in r²SCAN": {"form": "The guest is on a site of C, 0.02 Å from its centre. Empty site: C (4.1 Å from the guest).", "guest's nearest atoms' distances, Å": {"W": [2.23, 2.24, 2.24, 2.25, 2.25, 2.26], "C": [2.83, 2.84]}, "guest's Bader charge, e": 1.36, "guest's Bader volume, Å³": 2.2, "guest's moment, μB": 0.0, "relaxation volume, Å³": 2.8, "atoms around the guest (x y z from it, Å)": "W 1.50 0.83 1.42; W -1.49 0.85 1.44; W 1.49 0.85 -1.45; W 0.01 -1.73 1.44; W -1.50 0.85 -1.45; W 0.00 -1.73 -1.46; C 0.03 -0.01 2.83; C -0.01 -0.01 -2.84; C 1.45 2.50 0.00; C -1.47 2.50 -0.01; C 2.91 -0.01 0.00; C -2.92 0.00 -0.01; C -1.45 -2.53 -0.01; C 1.45 -2.55 -0.01"}, "the highest saddle, in r²SCAN": {"on a hop in which": "an atom of C moves 2.84 Å", "that atom's nearest atoms' distances, Å": {"C": [1.97], "W": [2.06, 2.06, 2.29, 2.29, 2.29, 2.29]}, "guest's nearest atoms' distances, Å": {"W": [2.2, 2.2, 2.28, 2.28, 2.28, 2.28], "C": [2.86, 2.86]}, "guest's Bader charge, e": 1.32, "guest's Bader volume, Å³": 2.3, "guest's moment, μB": 0.0, "relaxation volume, Å³": 4.7, "atoms around the guest (x y z from it, Å)": "W 1.42 0.82 1.47; W 1.42 0.82 -1.47; W -1.56 0.81 -1.45; W -1.56 0.81 1.45; W -0.08 -1.76 -1.45; W -0.08 -1.76 1.45; C -0.09 -0.05 2.86; C -0.09 -0.05 -2.86; C -1.54 2.47 0.00; C 1.37 -2.57 0.00; C -2.99 -0.03 0.00; C -1.52 -2.57 0.00; C 2.67 1.54 0.00"}, "path": {"about": "Energies here are r²SCAN's with the quicker settings, over form A, which is the lowest with the final ones. These hops can be repeated without end, and each round advances the guest by 2.52 Å along [1 2 0] on average.", "forms": {"A": {"energy, eV": 0.0, "form": "The guest is on a site of C, 0.02 Å from its centre. Empty site: C (4.1 Å from the guest)."}, "B": {"energy, eV": 0.01, "form": "The guest is on a site of C, 0.06 Å from its centre. Empty site: C (2.8 Å from the guest)."}, "C": {"energy, eV": 1.31, "form": "The guest is on a site of C, 0.0 Å from its centre. Empty or shared sites: C (2.9 Å from the guest), C (2.9 Å from the guest). An atom of C lies off the sites, 1.7 Å from the guest."}, "D": {"energy, eV": 0.12, "form": "The guest lies off the sites, 1.65 Å from the nearest. Empty sites: C (1.7 Å from the guest), C (1.7 Å from the guest)."}}, "hops": [{"from": "B", "to": "C", "in which": "an atom of C moves 1.67 Å", "top, eV": 1.8}, {"from": "C", "to": "B", "in which": "an atom of C moves 1.67 Å", "top, eV": 1.8}, {"from": "B", "to": "D", "in which": "the guest moves 1.6 Å", "top, eV": 0.68}, {"from": "D", "to": "B", "in which": "the guest moves 1.6 Å", "top, eV": 0.68}, {"from": "B", "to": "B", "in which": "an atom of C moves 2.84 Å", "top, eV": 3.2}]}, "run_times": ["r²SCAN relaxation of the perfect supercell, in our DFT code (128 atoms): 47 s on 16 vCPUs (AMD EPYC).", "r²SCAN single points at the full cutoff, on the fine mesh with a search for lower electronic states, and on the coarse mesh, in our DFT code, 2 runs (127 to 128 atoms): 577 to 695 s each on 16 vCPUs (AMD EPYC).", "single points in PBEsol, RPBE, optB86b-vdW, in our DFT code, 2 runs (127 to 128 atoms): 85 to 96 s each on 8 vCPUs (AMD EPYC).", "relaxations of a reference crystal or molecule in each functional, in our DFT code, 8 runs (1 to 8 atoms): 4 to 17 s each on 8 vCPUs (AMD EPYC).", "a search for forms and paths with the learned potential PET-OMat-S 1.0, which only proposes structures (127 atoms): 839 s on 8 vCPUs (Intel Xeon).", "a stretch of the search for the lowest path, which is many r²SCAN relaxations and elastic bands, in our DFT code (127 atoms): 465 s on one H100.", "r²SCAN single points at the full cutoff, on the fine mesh with a search for lower electronic states, and on the coarse mesh, in our DFT code, 6 runs (127 to 128 atoms): 26 to 50 s each on one H100.", "single points in PBEsol, RPBE, optB86b-vdW, in our DFT code, 2 runs (127 to 128 atoms): 18 to 37 s each on one H100.", "a search for single sites' forms with the learned potential PET-OMat-S 1.0, which only proposes structures, 2 runs (127 to 128 atoms): 55 to 397 s each on 4 vCPUs (AMD EPYC).", "r²SCAN relaxations of one site, in our DFT code, 2 runs (127 to 128 atoms): 54 to 116 s each on 8 vCPUs (AMD EPYC, AMD EPYC 9755)."]}